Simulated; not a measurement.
{"formula": "Au12In5Si2", "space_group": "C2/m", "property": "plasma frequency and Fermi velocity", "method": {"name": "r²SCAN", "program": "The DFT code and BoltzTraP2 26.3.1", "known_error": "In our tests on 28 metals, its plasma frequencies missed the measured ones by 13% in the median and were mostly too high, most of all in the magnets Fe and FeSn, at 1.7 and 2.6 times the measured."}, "notes": ["BoltzTraP2 interpolated the bands from 3476 irreducible k-points. The sums over the Fermi surface are at 300 K, without spin–orbit coupling. The plasma frequency is Drude's, unscreened. All electrons are taken to have one mean free path λ, which isn't calculated. Correlations that make electrons heavier are left out."], "values": {"plasma_frequency_eV": 4.05, "rms_fermi_velocity_1e5_m_per_s": 7.37, "resistivity_times_mean_free_path_1e-16_ohm_m2": 23.8, "lowest_plasma_frequency_eV": 3.76, "highest_plasma_frequency_eV": 4.42, "resistivity_times_mean_free_path_along_best_axis_1e-16_ohm_m2": 21.2, "resistivity_times_mean_free_path_along_worst_axis_1e-16_ohm_m2": 25.5}, "structure": {"cell": {"a": 12.343, "b": 8.869, "c": 7.066, "beta": 106.77}, "sites": [["Au", "4i", 0.1223, 0, 0.5736], ["Au", "4i", 0.4924, 0, 0.6994], ["Au", "8j", 0.1218, 0.2272, 0.2623], ["Au", "8j", 0.1501, 0.2427, 0.8419], ["In", "2a", 0, 0, 0], ["In", "4i", 0.2847, 0, 0.3634], ["In", "4i", 0.3247, 0, 0.9053], ["Si", "4h", 0, 0.2397, 0.5]], "relaxed_in": "r²SCAN", "starting_structure": "a calculated one from the Alexandria database"}, "ground_state": {"method": "r²SCAN", "program": "dft", "energy_above_hull_meV_per_atom": 52, "magnetic_order": "none"}, "notes_on_the_results": {"notes": ["The plasma frequency is 4.42 eV at 13° from [10−1], 3.93 at 19° from [101] and 3.76 along b, with a root mean square of 4.05. On their own k-mesh, these sums have 0.22 states per eV and atom at the Fermi level.", "The resistivity times λ is 21.2 × 10⁻¹⁶ Ω m² at 19° from [10−1], 25.2 at 12° from [101] and 25.5 along b, with a harmonic mean of 23.8."]}, "run_times": {"this_property": ["r²SCAN single point with band energies, 14 runs (19 atoms, 147 k-points): from 40 s (bands at 60 k-points) to 2.2 min (bands at 320 k-points) on 16 vCPUs (Intel Xeon), summing to 22 min.", "BoltzTraP2, band interpolation and Boltzmann transport, 4 runs (19 atoms): from 6 s (6 bands, 60 irreducible k-points) to 10 s (7 bands, 1,203 irreducible k-points) on 4 vCPUs (AMD EPYC), summing to 33 s.", "BoltzTraP2, band interpolation and Boltzmann transport (19 atoms, 8 bands, 3,476 irreducible k-points): 37 s on 32 vCPUs (AMD EPYC).", "Together these used 6.3 vCPU-hours."]}}